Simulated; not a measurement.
{"formula": "CoP3", "space_group": "Im-3", "property": "relaxed structure and ground state", "method": {"name": "BEEF-vdW", "program": "VASP 6.6.1", "in_general": "The crystal is relaxed with density functional theory in VASP, a plane-wave PAW code, using BEEF-vdW, a nonlocal van der Waals functional that was trained on molecules, solids and surfaces, with spin. DFT starts from a learned potential's guess (PET-MAD or PET-OMat) where that lies near the starting structure, and from the starting structure too where the guess goes far. A few collinear magnetic orders are tried wherever a moment survives, and the relaxation keeps the starting symmetry unless such an order lowers it. All this is at 0 K, for perfectly ordered crystals, without zero-point energy, spin–orbit coupling or a Hubbard U. VASP gives the energies, forces and stresses, and our own optimiser moves the atoms and the cell, with the stress corrected for the finite cutoff."}, "structure": {"cell": {"a": 7.743}, "sites": [["Co", "8c", 0.25, 0.25, 0.25], ["P", "24g", 0, 0.1451, 0.349]], "relaxed_in": "BEEF-vdW", "starting_structure": "a measured one from the Crystallography Open Database", "before_relaxation": {"space_group": "Im-3", "cell": {"a": 7.711}, "sites": [["Co", "8c", 0.25, 0.25, 0.25], ["P", "24g", 0, 0.1451, 0.349]]}}, "values": {"volume_Å3_per_atom": 14.51, "density_g_per_cm3": 4.34, "formation_energy_eV_per_atom": -0.442, "band_gap_eV": 0.0, "magnetic_order": "none"}, "measured": ["Measured at an unlisted temperature: a = 7.711 Å (Jeitschko et al., Zeitschrift für anorganische und allgemeine Chemie 626, 1112, 2000; COD 1526482). The relaxed volume is 1.2% larger. In the measured cell, the relaxed fractional coordinates put every atom within 0.01 Å of its measured place."], "notes_on_the_results": {"notes": ["Relaxed CoP₃: space group Im-3, 16 atoms in the primitive cell, 14.51 Å³ per atom, 4.34 g/cm³", "Neighbours: Co has 6 P at 2.23 Å [CoP₆ octahedron, angles 84 to 96°]. P has 2 Co at 2.23 Å and 2 P at 2.25 and 2.34 Å. The shortest Co–Co distance is 3.87 Å.", "Formation energy: −0.442 eV per atom, from ferromagnetic hcp Co (space group P6_3/mmc) and black P (space group Cmce; measured enthalpies start from red P or else from white P, which lies higher).", "Magnetism: no moments. No lower state came from starting with parallel spins.", "Band gap (BEEF-vdW): none, as the valence and conduction bands overlap, by at least 0.11 eV. The density of states at the Fermi level, averaged over about 0.1 eV, is 0.04 per eV per atom."]}, "run_times": {"this_calculation": ["VASP, BEEF-vdW single point, 4 runs (16 atoms): from 37 s (3×3×3 k-mesh, spin-polarised, light settings) to 70 s (5×5×5 k-mesh, spin-polarised, light settings) on 32 vCPUs (AMD EPYC), summing to 3.5 min.", "The learned potential PET-OMat, finite-difference Hessian to precondition DFT's relaxation (16 atoms): 10 s on 4 vCPUs (Intel Xeon).", "VASP, BEEF-vdW relaxation (16 atoms, 5×5×5 k-mesh, 4 steps): 2.2 min on 32 vCPUs (AMD EPYC).", "VASP, BEEF-vdW single point with band energies (16 atoms, 6×6×6 k-mesh, bands at 160 k-points): 6.1 min on 32 vCPUs (AMD EPYC).", "Together these used 6.3 vCPU-hours."]}}